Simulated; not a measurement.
{"formula": "SrNi6As2", "space_group": "P4/mmm", "property": "plasma frequency and Fermi velocity", "method": {"name": "r²SCAN", "program": "The DFT code and BoltzTraP2 26.3.1", "known_error": "In our tests on 28 metals, its plasma frequencies missed the measured ones by 13% in the median and were mostly too high, most of all in the magnets Fe and FeSn, at 1.7 and 2.6 times the measured."}, "notes": ["BoltzTraP2 interpolated the bands from 369 irreducible k-points. The sums over the Fermi surface are at 300 K, without spin–orbit coupling. The plasma frequency is Drude's, unscreened. All electrons are taken to have one mean free path λ, which isn't calculated. Correlations that make electrons heavier are left out.", "These are the figures of the magnetic order that is given, and can change much with that order.", "The remaining notes are on the crystal's structure and ground state.", "r²SCAN can give a metal moments that are too large, or that the real one lacks, and can choose the wrong order."], "structure": {"cell": {"a": 4.02, "c": 8.316}, "sites": [["Sr", "1a", 0, 0, 0], ["Ni", "1b", 0, 0, 0.5], ["Ni", "1d", 0.5, 0.5, 0.5], ["Ni", "4i", 0, 0.5, 0.3379], ["As", "2h", 0.5, 0.5, 0.1988]], "relaxed_in": "r²SCAN", "starting_structure": "a calculated one from the Alexandria database"}, "values": {"plasma_frequency_eV": 3.27, "rms_fermi_velocity_1e5_m_per_s": 2.93, "resistivity_times_mean_free_path_1e-16_ohm_m2": 15.5, "lowest_plasma_frequency_eV": 2.71, "highest_plasma_frequency_eV": 3.52, "resistivity_times_mean_free_path_along_best_axis_1e-16_ohm_m2": 13.1, "resistivity_times_mean_free_path_along_worst_axis_1e-16_ohm_m2": 24.6, "spin_polarisation_of_current_percent": 29}, "ground_state": {"method": "r²SCAN", "program": "dft", "energy_above_hull_meV_per_atom": 93, "magnetic_order": "ferromagnetic"}, "notes_on_the_results": {"notes": ["The plasma frequency is 3.52 eV in the ab plane and 2.71 along c, with a root mean square of 3.27.", "The resistivity times λ is 13.1 × 10⁻¹⁶ Ω m² in the ab plane and 24.6 along c, with a harmonic mean of 15.5.", "The mean plasma frequency is 2.63 eV for the majority spin and 1.95 eV for the minority spin, which add in squares. In these sums the two spins have 0.30 and 0.42 states per eV and atom, with root-mean-square velocities of 3.65 and 2.28 × 10⁵ m/s. With one relaxation time, the current's spin polarisation is 29%, in favour of the majority spin."]}, "run_times": {"this_property": ["r²SCAN single point with band energies, 5 runs (9 atoms, 648 k-points, spin-polarised): from 32 s (bands at 65 k-points) to 59 s (bands at 320 k-points) on 16 vCPUs (Intel Xeon), summing to 3.2 min.", "BoltzTraP2, band interpolation and Boltzmann transport, 3 runs (9 atoms, 20 bands): from 8 s (65 irreducible k-points) to 11 s (369 irreducible k-points) on 4 vCPUs (AMD EPYC), summing to 29 s.", "Together these used 54 vCPU-minutes."]}}